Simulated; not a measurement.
{"formula": "C6H5AlO6P2", "space_group": "P2_1/c", "property": "spin–orbit splittings at the band edges", "method": {"name": "r²SCAN with spin–orbit coupling", "program": "dft", "known_error": "In our tests on 11 semiconductors with no atom heavier than tellurium, r²SCAN's split-off energies were typically 5% under the measured ones (in Carrier and Wei, arXiv:cond-mat/0403409), while its gaps are usually too narrow, and its spin splittings have had only one test against measurement (Sakano et al., arXiv:1205.3005)."}, "notes": ["The bands, and so the gap, were made self-consistent with spin–orbit coupling, with no atom moved.", "The crystal has an inversion, which with time reversal keeps every level twofold, so no band's spins are split.", "The remaining notes are on the crystal's structure and ground state.", "The gap in r²SCAN+rVV10 is typically 20 to 30% too narrow, by our tests."], "structure": {"cell": {"a": 9.838, "b": 8.684, "c": 9.923, "beta": 105.18}, "sites": [["Al", "4e", 0.0183, 0.0926, 0.3222], ["H", "4e", 0.1726, 0.7171, 0.5818], ["H", "4e", 0.295, 0.1112, 0.9843], ["H", "4e", 0.3737, 0.5062, 0.2532], ["H", "4e", 0.3769, 0.0089, 0.2564], ["H", "4e", 0.4568, 0.6167, 0.5275], ["C", "4e", 0.3206, 0.1951, 0.6247], ["C", "4e", 0.3674, 0.1968, 0.0428], ["C", "4e", 0.4123, 0.0814, 0.6948], ["C", "4e", 0.3999, 0.6912, 0.8885], ["C", "4e", 0.4482, 0.5795, 0.8112], ["C", "4e", 0.4936, 0.6992, 0.4635], ["P", "4e", 0.1399, 0.2016, 0.6283], ["P", "4e", 0.2181, 0.7007, 0.8873], ["O", "4e", 0.0516, 0.2069, 0.4769], ["O", "4e", 0.1095, 0.0605, 0.7072], ["O", "4e", 0.1151, 0.1496, 0.2009], ["O", "4e", 0.1365, 0.7282, 0.2494], ["O", "4e", 0.1636, 0.5434, 0.9115], ["O", "4e", 0.2176, 0.684, 0.5092]], "relaxed_in": "r²SCAN+rVV10", "starting_structure": "a measured one from the Crystallography Open Database"}, "values": {"r²SCAN_gap_without_the_coupling_eV": 4.25, "r²SCAN_gap_with_the_coupling_eV": 4.25, "valence_top_at": "Γ", "conduction_bottom_at": "Γ", "valence_spin_splitting_meV": 0, "valence_spin_splitting_coefficient_α_eV_Å": 0, "conduction_spin_splitting_meV": 0, "conduction_spin_splitting_coefficient_α_eV_Å": 0}, "ground_state": {"method": "r²SCAN+rVV10", "program": "dft", "energy_above_hull_meV_per_atom": 106, "magnetic_order": "none"}, "notes_on_the_results": {"notes": ["Without the coupling, neither edge is a threefold level that lies clear of the other bands, so no split-off energy is given."]}, "run_times": {"this_property": ["r²SCAN single point, 2 runs (80 atoms): 11 s (18 k-points) and 20 s (54 k-points) on 16 vCPUs (AMD EPYC).", "r²SCAN single point with band energies, 2 runs (80 atoms, 18 k-points): 12 s (bands at 5 k-points) and 41 s (bands at 59 k-points) on 16 vCPUs (AMD EPYC).", "r²SCAN+SOC single point with band energies (80 atoms, 18 k-points, with a search for the band edges over many further k-points): 52 s on 16 vCPUs (AMD EPYC).", "Together these used 36 vCPU-minutes."]}}